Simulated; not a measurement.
{"formula": "V3Al", "space_group": "Pm-3n", "property": "surface energy and work function", "of": {"face": "(1 0 0)", "termination": "half a plane of V, with V2Al at 1.21 Å beneath it as cut"}, "method": {"name": "r²SCAN on a slab", "program": "dft", "known_error": "In our r²SCAN tests on four faces of Fe and Ni, work functions were 0.25 to 1.0 eV too low, and Fe's mean surface energy matched measurement; other magnets' are untested."}, "notes": ["The slab was started in the crystal's magnetic order, and no other was tried at the face.", "The surface stress is rough: in our test on one face of a metal, it went from 0.8 to 1.9 N/m with the mesh and the thickness.", "The moments are sizes, for each element's outermost atoms, however deep those lie. Each is within a sphere whose radius is about 0.4 of its atom's shortest bond, so a change in that bond at the face changes the value by that alone.", "The cut leaves half of one plane on each side, and a face that ends in a whole plane can have very different values.", "The cut breaks 38.4 V–V (2.42 to 3.08 Å) and 25.6 V–Al (2.68 to 2.74 Å) bonds per nm², for the two new faces together.", "The slab is bare and stoichiometric. A learned potential (PET-OMat) chose its cut and starting positions, from which r²SCAN relaxed it. A reconstruction may have been missed, and no other thickness was tried.", "The remaining notes are on the crystal's structure and ground state.", "A real form can lie above another if it is made at high pressure or temperature. DFT can also misrank two forms, as r²SCAN puts rutile above anatase, and hcp Co above bcc.", "r²SCAN can give a metal moments that are too large, or that the real one lacks, and can choose the wrong order."], "caution": "The crystal's structure or ground state is in some doubt; see the notes after the results.", "structure": {"cell": {"a": 4.843}, "sites": [["V", "6c", 0.25, 0, 0.5], ["Al", "2a", 0, 0, 0]], "relaxed_in": "r²SCAN", "starting_structure": "a calculated one from the Materials Project", "slab": {"atoms": 48, "thickness_A": 14.5, "surface_cell": {"a": 6.82, "b": 6.88, "gamma": 90.0}}}, "values": {"surface_energy_J_per_m2": 2.32, "work_function_eV": 3.95, "tensile_surface_stress_averaged_over_directions_N_per_m": 1.4, "outer_atoms_move_out_from_slab_middle_A": {"V": -0.04}, "moment_within_spheres_of_topmost_atoms_μB": {"V": 2.02}, "their_moment_within_spheres_in_the_crystal_μB": {"V": 1.17}}, "ground_state": {"method": "r²SCAN", "program": "dft", "energy_above_hull_meV_per_atom": 96, "magnetic_order": "antiferromagnetic"}, "notes_on_the_results": {"notes": ["Another cut of this face gives 2.3 J/m², as the mean of its two sides.", "The remaining notes are on the crystal's structure and ground state.", "The crystal lies 96 meV per atom above another structure of this formula, one from our own calculations in space group Fm-3m.", "In its magnetic order, a distortion strains the crystal by up to 0.9% and shifts atoms by up to 0.06 Å, which is averaged out in the structure that is given."]}, "run_times": {"this_property": ["The learned potential PET-OMat, first guess at the structure, which DFT may not use (8 atoms): 7 s on 4 vCPUs (Intel Xeon).", "The learned potential PET-OMat, screening and relaxations of candidate slabs, 3 runs (at most 96 atoms): from 50 s (1 face) to 1.8 min (8 faces) on 16 vCPUs (Intel Xeon), summing to 3.5 min.", "r²SCAN relaxation in a fixed cell, 4 runs (spin-polarised, cell with vacuum): from 16 min (24 atoms, 64 k-points, 12 steps) to 79 min (48 atoms, 24 k-points, 8 steps) on 16 vCPUs, summing to 3.6 h.", "r²SCAN relaxation in a fixed cell (64 atoms, 24 k-points, spin-polarised, cell with vacuum, 8 steps): 3.5 h on 32 vCPUs (AMD EPYC).", "r²SCAN single point, 10 runs (spin-polarised): from 3.6 min (8 atoms, 2,016 k-points) to 54 min (48 atoms, 48 k-points, cell with vacuum) on 16 vCPUs (AMD EPYC), summing to 2.7 h.", "r²SCAN relaxation in a fixed cell, with its SCF unconverged, 4 runs (spin-polarised, cell with vacuum): from 58 min (48 atoms, 25 k-points) to 2.5 h (64 atoms, 24 k-points) on 16 vCPUs (AMD EPYC), summing to 6.8 h.", "r²SCAN relaxation in a fixed cell, unfinished (48 atoms, 25 k-points, spin-polarised, cell with vacuum): 5.0 h on 32 vCPUs (AMD EPYC).", "r²SCAN relaxation in a fixed cell, out of memory (64 atoms, 24 k-points, spin-polarised, cell with vacuum): 5 s on 32 vCPUs (AMD EPYC).", "Together these used 483 vCPU-hours.", "These runs were for 7 cuts of its faces together."]}}